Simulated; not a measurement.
{"material": "amorphous SiO₂/largely crystalline HfO₂ with an oxide layer of 50% La and 50% Pa", "family": "dipole layers between amorphous silica and largely crystalline hafnia", "design": {"dopant": "La", "codopant": "Pa", "share": 50}, "added_cations_1e14_per_cm2": {"La": 3.63, "Pa": 3.63}, "method": "Learned potentials made this structure. NEP89 quenched the two films, and PET-MAD relaxed them, and then, with every mass set to 25 u, melted the middle of the stack at 5000 K, held it at 3200 K for 4.5 ps, cooled it to 1400 K in 9 ps and then to 100 K, and relaxed it. r²SCAN at 500 eV (PAW, Γ point, dipole correction) then relaxed it for up to 12 steps, towards 0.12 eV/Å. Atoms tagged 0 stayed where the potentials put them, and those tagged 2 moved as one body. The undoped stacks' and crystalline oxides' values were calculated beforehand in the DFT code, with the same PAW files. A threshold shift is the vacuum step of a blank, which is the same stack with a layer of HfO₂, less this stack's.", "check_against_measurements": "This method missed its check: for six elements, differences between mean shifts were 0.32 V off, where 0.25 was allowed and predicting no change gives 0.44. That supports a large change's direction, and not its size. The other quantities are unchecked. No measured shift was compared for Pa.", "limits": "There is no silicon channel, gate metal or fixed charge, and the layer was put at the interface by hand. The potentials have no explicit long-range electrostatics. PET-MAD's energies favour large dipoles more than r²SCAN's do, so it probably exaggerates differences between layers. The slab's free faces can set its gap. The melt's height is fixed by an assumed volume for each oxide, which the added thickness mostly repeats.", "note": "This is one small glass. Its step scatters from glass to glass by 0.6 to 1.2 V, depending on the layer, so only the mean of many is a prediction. A state's shares are as the DFT code divides it among the atoms, and another division would give other shares.", "zero_of_the_shifts": "The blank only adds HfO₂ to HfO₂, which should shift nothing, yet its vacuum step lies 0.26 ± 0.05 V from that of the stack with no layer, for an unknown cause. So the zero of these shifts is unsure by about that much, and those from the blank were mostly more negative than the measured ones.", "threshold_shift_of_all_cells_V": {"mean": -0.387, "standard_error": 0.07, "cells": 128, "mean_from_the_stack_with_no_layer": -0.122}, "r2SCAN": {"vacuum_step_hafnia_less_silica_eV": -1.444, "slab_gap_eV": 2.87, "highest_filled_state_shares": {"Si": 0.0, "O": 0.94, "Hf": 0.05, "La": 0.0, "Pa": 0.0}, "lowest_empty_state_shares": {"Si": 0.0, "O": 0.12, "Hf": 0.01, "La": 0.0, "Pa": 0.86}, "threshold_shift_V": 0.284, "largest_force_left_eV_per_angstrom": 0.084, "dopants": {"La": {"effective_coordination_number": 4.45, "oxygen_bond_angstrom": 2.403, "share_of_its_oxygens_on_Si": 0.79, "share_of_its_oxygens_on_Hf": 0.05}, "Pa": {"effective_coordination_number": 5.66, "oxygen_bond_angstrom": 2.196, "share_of_its_oxygens_on_Si": 0.41, "share_of_its_oxygens_on_Hf": 0.5}}, "Si_O_Si_bridges": 38, "oxygens_on_one_Si": 20, "O_O_bonds": 0}, "structure_from_the_learned_potentials": {"cell_angstrom": [10.5, 10.5, 30.0], "elements": "Si Si O O Si O Si O Si Si O O O O O O Si O O Si O O Si O O O O O Si O O O O Si O O Si Si O O Si O Si Si O O Si Si O O O O O O Si O O O O O O O Si O O Si O Si Si O O Si O O O O O O Hf O Hf O O O Hf O O O O O O O Hf O O Hf O O O Hf O Hf Hf Hf Hf O Hf O Hf Hf O Hf O O O O O Hf O O Hf Hf O O Hf Hf O O O O O O O O O Hf Hf O O O Hf O Hf Hf O O O O O La La Pa La O O La Pa Pa O O O O O O O O Pa O", "tags": "010100001110000111011110010011111110011000011100010101100011100111101110222111122111211111221222111121221221211221212112212121111211122211211112111111111111111111111111", "positions_angstrom": [[4.026, 0.804, 6.124], [9.426, 9.651, 15.235], [7.85, 9.579, 5.278], [7.206, 5.858, 12.745], [6.425, 9.243, 6.036], [7.815, 1.216, 8.492], [9.622, 6.257, 5.953], [5.628, 2.714, 8.772], [2.659, 6.643, 11.949], [2.701, 2.372, 10.801], [1.208, 5.846, 11.939], [0.784, 2.546, 5.433], [5.471, 4.987, 5.484], [0.204, 5.222, 5.253], [9.85, 6.064, 7.572], [2.679, 7.755, 10.734], [7.183, 2.512, 9.312], [2.014, 9.526, 9.044], [6.724, 6.075, 7.545], [7.014, 5.449, 9.026], [0.129, 4.559, 9.862], [3.652, 1.337, 11.518], [0.544, 4.42, 11.445], [9.876, 7.841, 5.606], [8.093, 5.905, 5.444], [4.945, 8.427, 15.88], [2.8, 4.302, 5.372], [1.184, 4.244, 7.446], [7.242, 7.085, 11.626], [7.326, 2.325, 10.914], [1.392, 6.654, 8.821], [1.925, 1.689, 9.542], [3.963, 8.719, 18.84], [4.647, 3.951, 9.052], [5.563, 5.1, 9.728], [3.598, 0.368, 7.658], [8.024, 10.09, 8.402], [1.507, 8.089, 9.629], [7.622, 6.464, 10.111], [4.524, 2.376, 5.968], [1.084, 0.961, 5.736], [5.212, 10.276, 5.652], [9.383, 9.387, 5.848], [2.869, 1.216, 14.863], [9.765, 4.127, 12.385], [4.316, 0.868, 15.706], [1.238, 4.073, 5.834], [2.177, 0.593, 8.446], [4.113, 4.438, 7.625], [9.466, 3.316, 20.299], [6.049, 7.687, 5.637], [3.515, 3.609, 10.119], [2.629, 0.649, 5.256], [8.214, 9.466, 9.861], [7.34, 2.983, 16.01], [6.734, 9.429, 7.638], [9.28, 9.691, 7.453], [1.032, 0.646, 7.324], [7.809, 4.003, 8.884], [1.521, 3.127, 11.645], [0.1, 8.395, 10.347], [10.432, 10.447, 5.155], [4.257, 4.004, 6.068], [6.551, 4.061, 16.845], [3.805, 5.561, 11.931], [9.303, 9.089, 11.026], [8.651, 7.902, 11.94], [0.467, 5.274, 8.466], [5.79, 0.781, 14.933], [5.952, 8.031, 11.674], [2.748, 10.349, 13.997], [6.55, 6.152, 5.951], [5.502, 9.832, 24.033], [7.968, 8.412, 22.69], [2.952, 9.955, 24.146], [0.087, 1.097, 18.256], [6.533, 10.439, 16.116], [5.809, 0.947, 18.342], [10.002, 1.443, 20.185], [10.475, 9.983, 24.189], [9.804, 1.408, 23.836], [3.182, 0.859, 18.512], [0.145, 8.223, 22.051], [8.25, 8.733, 14.537], [9.571, 4.746, 23.704], [3.721, 3.379, 17.004], [1.338, 6.502, 20.322], [6.62, 3.78, 19.691], [1.308, 6.273, 14.76], [9.424, 6.333, 19.458], [3.064, 6.613, 24.074], [7.992, 4.56, 22.52], [7.777, 0.068, 18.18], [0.568, 3.072, 23.983], [8.437, 6.438, 24.164], [6.724, 10.017, 22.463], [1.441, 2.85, 20.355], [1.165, 10.111, 20.379], [5.445, 4.908, 22.099], [1.588, 10.221, 18.371], [5.532, 1.356, 22.228], [5.672, 8.08, 19.951], [4.207, 8.295, 23.585], [1.897, 3.068, 22.457], [0.192, 4.615, 19.618], [2.72, 8.322, 22.17], [1.608, 10.018, 22.54], [3.119, 4.915, 19.17], [4.259, 1.108, 23.837], [6.016, 1.787, 20.109], [4.141, 6.807, 20.481], [9.629, 8.087, 23.741], [0.377, 6.498, 24.045], [5.457, 8.35, 21.996], [2.797, 4.86, 22.23], [1.171, 3.734, 17.883], [5.785, 1.799, 24.845], [4.923, 4.927, 20.145], [6.548, 8.855, 18.072], [8.654, 3.018, 24.545], [6.933, 6.387, 22.647], [2.814, 6.95, 18.905], [8.043, 0.928, 23.115], [5.633, 6.18, 18.531], [4.326, 4.996, 23.739], [6.974, 8.289, 16.036], [9.521, 0.733, 14.812], [4.306, 2.897, 20.21], [2.667, 9.52, 16.761], [3.483, 3.072, 23.908], [0.152, 1.2, 22.12], [0.574, 3.83, 15.057], [9.097, 9.593, 19.533], [5.556, 6.824, 24.021], [2.737, 1.204, 22.316], [1.69, 6.522, 22.476], [2.872, 2.876, 18.745], [6.388, 2.303, 14.849], [6.015, 4.351, 24.525], [0.283, 4.838, 22.055], [4.653, 9.961, 17.336], [1.107, 8.226, 18.46], [10.281, 8.07, 19.961], [6.844, 2.865, 23.606], [1.668, 1.408, 15.981], [3.178, 2.684, 14.238], [8.873, 9.525, 16.799], [8.521, 3.6, 15.055], [8.029, 1.381, 19.79], [5.291, 4.336, 12.837], [4.308, 9.633, 12.128], [2.753, 4.55, 15.65], [9.424, 5.698, 14.159], [9.315, 4.287, 17.811], [5.855, 0.19, 13.478], [8.767, 1.805, 12.672], [2.351, 8.074, 15.228], [7.57, 5.332, 18.281], [6.328, 10.081, 20.472], [0.34, 8.868, 15.133], [7.856, 6.558, 16.423], [6.975, 6.671, 20.626], [8.12, 1.889, 16.973], [2.781, 6.532, 16.917], [4.331, 5.268, 14.643], [9.605, 10.445, 11.836], [10.327, 2.524, 16.394], [2.948, 7.711, 13.16]]}, "structure_after_r2SCAN": {"cell_angstrom": [10.5, 10.5, 30.0], "elements": "Si Si O O Si O Si O Si Si O O O O O O Si O O Si O O Si O O O O O Si O O O O Si O O Si Si O O Si O Si Si O O Si Si O O O O O O Si O O O O O O O Si O O Si O Si Si O O Si O O O O O O Hf O Hf O O O Hf O O O O O O O Hf O O Hf O O O Hf O Hf Hf Hf Hf O Hf O Hf Hf O Hf O O O O O Hf O O Hf Hf O O Hf Hf O O O O O O O O O Hf Hf O O O Hf O Hf Hf O O O O O La La Pa La O O La Pa Pa O O O O O O O O Pa O", "tags": "010100001110000111011110010011111110011000011100010101100011100111101110222111122111211111221222111121221221211221212112212121111211122211211112111111111111111111111111", "positions_angstrom": [[4.026, 0.804, 6.124], [9.491, 9.8, 15.119], [7.85, 9.579, 5.278], [7.228, 5.864, 12.698], [6.425, 9.243, 6.036], [7.815, 1.216, 8.492], [9.622, 6.257, 5.953], [5.628, 2.714, 8.772], [2.715, 6.682, 11.89], [2.703, 2.396, 10.761], [1.255, 5.881, 11.932], [0.784, 2.546, 5.433], [5.471, 4.987, 5.484], [0.204, 5.222, 5.253], [9.85, 6.064, 7.572], [2.72, 7.76, 10.658], [7.187, 2.525, 9.281], [2.012, 9.539, 9.038], [6.724, 6.075, 7.545], [7.047, 5.44, 9.005], [0.146, 4.568, 9.864], [3.666, 1.352, 11.443], [0.585, 4.456, 11.432], [9.876, 7.841, 5.606], [8.093, 5.905, 5.444], [4.99, 8.607, 15.717], [2.8, 4.302, 5.372], [1.184, 4.244, 7.446], [7.286, 7.074, 11.574], [7.324, 2.371, 10.888], [1.396, 6.653, 8.797], [1.91, 1.716, 9.514], [4.052, 8.862, 18.692], [4.663, 3.965, 9.046], [5.604, 5.09, 9.726], [3.598, 0.368, 7.658], [8.024, 10.09, 8.402], [1.517, 8.089, 9.592], [7.685, 6.45, 10.075], [4.524, 2.376, 5.968], [1.084, 0.961, 5.736], [5.212, 10.276, 5.652], [9.383, 9.387, 5.848], [2.956, 1.372, 14.71], [9.796, 4.198, 12.36], [4.4, 1.028, 15.552], [1.238, 4.073, 5.834], [2.177, 0.593, 8.446], [4.113, 4.438, 7.625], [9.56, 3.48, 20.136], [6.049, 7.687, 5.637], [3.515, 3.635, 10.097], [2.629, 0.649, 5.256], [8.234, 9.451, 9.853], [7.437, 3.092, 15.875], [6.734, 9.429, 7.638], [9.28, 9.691, 7.453], [1.032, 0.646, 7.324], [7.832, 3.995, 8.835], [1.533, 3.143, 11.629], [0.129, 8.39, 10.345], [10.432, 10.447, 5.155], [4.257, 4.004, 6.068], [6.672, 4.209, 16.683], [3.844, 5.593, 11.836], [9.328, 9.077, 11.014], [8.704, 7.864, 11.929], [0.467, 5.274, 8.466], [5.866, 0.903, 14.781], [6.018, 8.049, 11.598], [2.818, 10.468, 13.899], [6.55, 6.152, 5.951], [5.587, 9.984, 23.87], [8.053, 8.565, 22.527], [3.037, 10.108, 23.983], [0.187, 1.286, 18.104], [6.604, 10.583, 15.976], [5.885, 1.097, 18.204], [10.095, 1.61, 20.035], [10.56, 10.136, 24.026], [9.889, 1.561, 23.673], [3.25, 0.993, 18.381], [0.224, 8.356, 21.888], [8.299, 8.922, 14.408], [9.656, 4.899, 23.54], [3.838, 3.477, 16.88], [1.426, 6.637, 20.159], [6.691, 3.954, 19.483], [1.373, 6.479, 14.703], [9.515, 6.476, 19.282], [3.148, 6.765, 23.911], [8.077, 4.713, 22.356], [7.852, 0.192, 18.058], [0.652, 3.224, 23.82], [8.522, 6.591, 24.001], [6.808, 10.169, 22.3], [1.527, 3.022, 20.196], [1.255, 10.275, 20.236], [5.535, 5.059, 21.934], [1.653, 10.371, 18.229], [5.616, 1.509, 22.064], [5.76, 8.227, 19.788], [4.292, 8.447, 23.421], [1.982, 3.22, 22.294], [0.289, 4.769, 19.45], [2.804, 8.474, 22.007], [1.693, 10.171, 22.377], [3.218, 5.07, 18.988], [4.344, 1.261, 23.674], [6.116, 1.956, 19.941], [4.226, 6.952, 20.324], [9.714, 8.24, 23.578], [0.462, 6.651, 23.882], [5.53, 8.509, 21.829], [2.882, 5.012, 22.066], [1.295, 3.895, 17.699], [5.869, 1.951, 24.682], [5.002, 5.081, 19.981], [6.62, 8.996, 17.912], [8.739, 3.171, 24.382], [7.018, 6.539, 22.483], [2.906, 7.102, 18.738], [8.127, 1.081, 22.952], [5.746, 6.346, 18.392], [4.411, 5.148, 23.575], [7.02, 8.433, 15.881], [9.606, 0.889, 14.736], [4.396, 3.052, 20.056], [2.725, 9.692, 16.622], [3.568, 3.225, 23.744], [0.242, 1.374, 21.963], [0.684, 4.024, 14.994], [9.224, 9.743, 19.367], [5.64, 6.977, 23.857], [2.822, 1.356, 22.152], [1.775, 6.675, 22.312], [2.972, 3.013, 18.6], [6.507, 2.414, 14.692], [6.1, 4.504, 24.362], [0.363, 5.0, 21.89], [4.709, 10.123, 17.195], [1.198, 8.373, 18.321], [10.366, 8.195, 19.804], [6.929, 3.018, 23.442], [1.746, 1.605, 15.814], [3.286, 2.846, 14.102], [8.946, 9.656, 16.676], [8.66, 3.683, 14.965], [8.124, 1.532, 19.66], [5.317, 4.348, 12.757], [4.388, 9.67, 11.992], [2.815, 4.689, 15.584], [9.52, 5.86, 14.049], [9.413, 4.43, 17.664], [5.924, 0.31, 13.33], [8.812, 1.844, 12.579], [2.415, 8.247, 15.093], [7.667, 5.494, 18.112], [6.451, 10.218, 20.299], [0.41, 9.033, 15.013], [7.927, 6.7, 16.254], [7.083, 6.832, 20.461], [8.2, 2.008, 16.854], [2.898, 6.704, 16.761], [4.343, 5.398, 14.549], [9.623, 10.426, 11.829], [10.394, 2.683, 16.265], [3.031, 7.789, 13.062]]}, "run_times": ["melt and quench of 2 cells with the learned potential PET-MAD, 64 runs (168 atoms): 1,933 to 6,230 s each on 4 vCPUs (AMD EPYC, Intel Xeon).", "r²SCAN relaxation, 128 runs (168 atoms): 371 to 2,107 s each on 16 vCPUs (AMD EPYC, Intel Xeon).", "HSE06 single point, 4 runs (168 atoms): 621 to 896 s each on 16 vCPUs (AMD EPYC, Intel Xeon)."]}